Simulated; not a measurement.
{"formula": "EuGa4", "space_group": "I4/mmm", "property": "relaxed structure and formation energy", "method": {"name": "r²SCAN", "program": "dft", "known_error": "On alloys and other crystals with few anions or none in our tests, it missed measured formation enthalpies by 0.05 eV per atom and volumes by 1.5% on average. Its competing phases and elements may have used one too. Put on one zero, their energies agreed within 0.13 meV per atom in nine of ten, but about one magnetic run in fifty ended in another state."}, "notes": ["A learned potential took the relaxation's first steps, and DFT finished it. No distortion of lower symmetry was looked for, except any that an order of spins or orbitals brings, so the crystal may be unstable against one.", "The hull is built from a list of measured and predicted phases of these elements, in the same method. Most of those were relaxed by a learned potential and then loosely by DFT, which in a few left the potential's cell as it was.", "The states at the Fermi level are averaged over about 0.1 eV.", "A label such as Ga1 counts that element's sites, in the structure's order.", "r²SCAN puts Eu's filled 4f levels too high, which narrows the gap of a compound of divalent Eu or closes it, and its volume can be 5% too small.", "r²SCAN can choose the wrong magnetic order in a metal."], "caution": "Some of these results are doubtful; see the notes after them.", "values": {"formation_energy_eV_per_atom": -0.504, "energy_above_hull_meV_per_atom": 0, "cohesive_energy_eV_per_atom": 3.21, "band_gap_eV": 0.0, "states_at_fermi_level_per_eV_per_atom": 0.27, "unenhanced_sommerfeld_coefficient_mJ_per_K2_per_mol_of_atoms": 0.63, "density_g_per_cm3": 7.09, "volume_Å3_per_atom": 20.17, "magnetic_order": "ferromagnetic", "kind_of_order_is_decided_in_this_method": false, "net_moment_μB_per_formula_unit": 6.93, "dimensions_of_bonding": 3, "is_polar": false, "nearest_neighbours_Å": {"Ga–Ga": 2.46, "Eu–Ga": 3.33}, "neighbours": {"Eu": "16 Ga (8 at 3.33 and 8 at 3.42 Å)", "Ga1": "8 Ga (4 at 2.60 and 4 at 3.09 Å) and 4 Eu at 3.42 Å [distorted cuboctahedron]", "Ga2": "5 Ga (1 at 2.46 and 4 at 2.60 Å) and 4 Eu at 3.33 Å"}, "lowest_mixture_of_other_formulas": [{"formula": "EuGa5", "space_group": "I4/mmm", "share_of_atoms": 0.686, "formation_energy_eV_per_atom": -0.408, "structure_is_by_analogy": true}, {"formula": "Eu3Ga8", "space_group": "Immm", "share_of_atoms": 0.314, "formation_energy_eV_per_atom": -0.585, "structure_is_from": "the Materials Project"}], "energy_above_that_mixture_meV_per_atom": -41}, "measured": ["Measured at an unlisted temperature: a = 4.420 Å and c = 10.720 Å (Kristallografiya 10, 471, 1965; COD 1524757). The relaxed volume is 3.7% smaller. In the measured cell, the relaxed fractional coordinates put every atom within 0.04 Å of its measured place.", "The measured magnetic order is antiferromagnetic, with moments at the cell's corner and centre antiparallel, at 4.5 K, by neutron diffraction, on a single crystal (Kawasaki et al., arXiv:1607.02239, 2016).", "The measured Néel temperature is 16.4 K, by magnetic susceptibility, on a single crystal (Pakhira and Johnston, arXiv:2209.14776, 2022).", "The measured direction of the moments is in the basal plane, at 4.2 K, by zero-field NMR, on a powder (Yogi et al., arXiv:1309.1260, 2013).", "The measured Weiss temperature is 0.5 ± 0.1 K, along c, by magnetic susceptibility, on a single crystal (Pakhira and Johnston, arXiv:2209.14776, 2022).", "The measured Weiss temperature is 2.27 K, in the basal plane, by magnetic susceptibility, on a single crystal (Pakhira and Johnston, arXiv:2209.14776, 2022).", "The measured effective moment of the f ion is 7.86 μB, from the paramagnetic susceptibility (quoted by Yogi et al., arXiv:1309.1260, 2013).", "The measured effective moment of the f ion is 7.93 μB, along c, by magnetic susceptibility, on a single crystal (Pakhira and Johnston, arXiv:2209.14776, 2022).", "The measured effective moment of the f ion is 7.88 μB, in the basal plane, by magnetic susceptibility, on a single crystal (Pakhira and Johnston, arXiv:2209.14776, 2022).", "The measured hyperfine field of its Eu atoms is 27.08 T, at 4.2 K, by zero-field NMR, on a powder (Yogi et al., arXiv:1309.1260, 2013).", "A real order can be non-collinear, or repeat over a longer distance than any of the few arrangements that are calculated.", "Measured: saturation moment per atom 1.38 μB (single crystal, in a saturating field, saturation magnetization).", "Measured: saturation moment per atom 1.4 μB (BaAl4-type tetragonal, single crystal, in a saturating field, 2 K, isothermal magnetisation).", "Measured: volume 20.94 Å³/atom (diffraction)."], "structure": {"cell": {"a": 4.377, "c": 10.53}, "sites": [["Eu", "2a", 0, 0, 0], ["Ga", "4d", 0, 0.5, 0.25], ["Ga", "4e", 0, 0, 0.383]], "relaxed_in": "r²SCAN", "before_relaxation": {"source": "a measured one from the Crystallography Open Database", "space_group": "I4/mmm", "cell": {"a": 4.42, "c": 10.72}, "sites": [["Eu", "2a", 0, 0, 0], ["Ga", "4d", 0, 0.5, 0.25], ["Ga", "4e", 0, 0, 0.38]]}}, "notes_on_the_results": {"notes": ["Another state ties with parallel spins, which are shown by convention.", "The formation energy is relative to distorted bcc Eu (antiferromagnetic in r²SCAN) and α-Ga.", "Learned potentials relaxed some other structures of this formula and put them higher, and DFT didn't calculate them, so one may still be lower. The nearest is in space group C2/m, and is estimated to lie about 55 meV per atom higher.", "The relaxed crystal is itself among the listed phases, one from the Materials Project, and the Materials Project or the COD lists a sample in its space group.", "The magnetic order is undecided, since the lowest states are too close to rank with confidence.", "Its electrons could fill whole bands, but these overlap the next by at least 1.00 eV."]}, "run_times": {"relaxation_and_ground_state": ["r²SCAN single point, 4 runs (spin-polarised): from 7 s (5 atoms, 75 k-points) to 18 s (5 atoms, 864 k-points) on 4 vCPUs (AMD EPYC), summing to 48 s.", "r²SCAN single point, 3 runs (10 atoms, spin-polarised): from 8 s (256 k-points, light settings) to 10 s (432 k-points) on 16 vCPUs (AMD EPYC), summing to 27 s.", "r²SCAN relaxation (5 atoms, 400 k-points, spin-polarised, 5 steps): 17 s on 4 vCPUs (AMD EPYC).", "r²SCAN single point with band energies (5 atoms, 864 k-points, bands at 199 k-points, spin-polarised): 11 s on 16 vCPUs (AMD EPYC).", "Together these used 14 vCPU-minutes."]}}